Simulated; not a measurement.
{"formula": "AgScI4", "space_group": "P2/m", "property": "orbital make-up of the electronic states", "method": {"name": "r²SCAN+rVV10, with Löwdin's projections of the states", "program": "our DFT code", "known_error": "In our tests on 61 crystals, our DFT code and VASP agreed within 0.05 eV on a centre and 1 point on a share nine times in ten, but another choice of orbitals often changes a share by 10 to 60% of itself, and typically moves a centre by 0.1 eV, or by 0.3 for an early metal's d and 0.7 for a metal's p."}, "notes": ["Our DFT code projects the states on free atoms' orbitals, made orthogonal by Löwdin's method, and our own script averages over energy, so counts and shares are approximate.", "A shell's centre is the mean energy of the middle 80% of its filled states, over all its element's atoms, and its marks are the means around their 10% and 90% points. Its count includes its share of the bonds, so a formally empty shell has one too.", "Energies are from the valence-band top, and states are counted down to −12 eV, or −17 for Sc 3d and I 5p. A shell may have gaps between its marks, so its centre is a mean and needn't be a level. Weight in a distant band can pull a mark far out, and the centre too.", "The shares of the highest filled and the lowest empty state are means over any states that are degenerate with them. Those within 0.3 eV can differ, since a flatter band nearby can outweigh that state.", "The rest of the states lies in shells that aren't named, such as most elements' outer s, or in no orbital, as between the atoms. Most metals' empty p shells aren't projected on, so their neighbours' counts and shares take in part of that weight.", "The d shell of Sc is wide enough to take in part of the neighbours' states, so its weight in the filled states can be too high.", "These states are calculated without spin–orbit coupling, which would split I 5p.", "The remaining notes are on the crystal's structure and ground state.", "r²SCAN+rVV10 puts Cu's and Ag's filled d levels too high, so such a compound's gap is typically 1 to 2 eV too narrow, and can close."], "structure": {"cell": {"a": 6.804, "b": 4.17, "c": 7.388, "beta": 90.92}, "sites": [["Ag", "1a", 0, 0, 0], ["Sc", "1f", 0, 0.5, 0.5], ["I", "2m", 0.253, 0, 0.6533], ["I", "2n", 0.242, 0.5, 0.1849]], "relaxed_in": "r²SCAN+rVV10", "starting_structure": "a calculated one from the Alexandria database"}, "values": {"filled_shells": {"Ag 4d": {"electrons_per_atom": 9.9, "centre_eV": -3.01, "lower_mark_eV": -3.9, "upper_mark_eV": -1.3}, "Sc 3d": {"electrons_per_atom": 1.6, "centre_eV": null, "lower_mark_eV": null, "upper_mark_eV": -1.4}, "I 5p": {"electrons_per_atom": 5.4, "centre_eV": -2.6, "lower_mark_eV": -4.1, "upper_mark_eV": -0.8}}, "shares_within_0.3_eV_of_the_valence_band_top_percent": {"I 5p": 75, "Ag 4d": 21, "Sc 3d": 4, "the rest": 1}, "shares_within_0.3_eV_of_the_conduction_band_bottom_percent": {"Sc 3d": 89, "I 5p": 6, "the rest": 5}, "shares_of_the_highest_filled_state_percent": {"I 5p": 81, "Ag 4d": 19}, "shares_of_the_lowest_empty_state_percent": {"Sc 3d": 91, "I 5p": 4, "the rest": 5}}, "ground_state": {"method": "r²SCAN+rVV10", "program": "our DFT code", "energy_above_hull_meV_per_atom": 30, "magnetic_order": "none"}, "notes_on_the_results": {"notes": ["Part of Sc 3d lies far down, among the s bands, which pull its lower mark down to −7.8 eV, and can pull its centre too, which comes out at −2.87 eV, so neither is given as a value."]}, "run_times": {"this_property": ["Our DFT code, r²SCAN+rVV10 single point with density of states (6 atoms, 96 k-points, 832-point k-mesh for the density of states): 26 s on 16 vCPUs (Intel Xeon)."]}}